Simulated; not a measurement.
{"formula": "Ba2Se", "space_group": "P-3m1", "property": "electric field gradients and quadrupole couplings", "method": {"name": "r²SCAN+rVV10", "program": "dft", "known_error": "These runs use the DFT code's usual PAW data, as the ground state did."}, "notes": ["The gradients are for atoms at rest. Vzz is the tensor's principal value of largest size. A coupling is the size of eQVzz/h, for the isotope's tabulated quadrupole moment Q (Stone, IAEA, INDC(NDS)-0833, 2021).", "The remaining notes are on the crystal's structure and ground state.", "r²SCAN+rVV10 can give a metal moments that are too large, or that the real one lacks, and can choose the wrong order."], "caution": "Some of these results are doubtful; see the notes after them.", "values": {"sites": {"Ba": {"Vzz_1e21_V_per_m2": -4.5, "asymmetry": 0.0, "Vzz_axis": "along c", "isotope": "137Ba", "quadrupole_coupling_size_MHz": 25.7, "highest_NQR_line_MHz": 12.8}, "Se": {"Vzz_1e21_V_per_m2": 0.73, "asymmetry": 0.0}}}, "structure": {"cell": {"a": 4.624, "c": 7.82}, "sites": [["Ba", "2d", "1/3", "2/3", 0.2448], ["Se", "1a", 0, 0, 0]], "relaxed_in": "r²SCAN+rVV10", "starting_structure": "a calculated one from the Alexandria database"}, "ground_state": {"method": "r²SCAN+rVV10", "program": "dft", "energy_above_hull_meV_per_atom": 85, "magnetic_order": "ferrimagnetic"}, "notes_on_the_results": {"notes": ["At Se, a coarser mesh of k-points may change the gradient by up to a quarter, or by 0.04 × 10²¹ V/m² where it is small.", "The gradients are those of the magnetic state, whose order, uneven filling of the orbitals or slight distortion can give a site a gradient or an asymmetry that the structure's symmetry forbids. Where it makes a site's atoms differ, the largest is given. Vzz runs from −4.50 to −4.02 at Ba. An NQR line leaves out the hyperfine field of that order, which would split it.", "The remaining notes are on the crystal's structure and ground state.", "In its magnetic order, a distortion shifts atoms by up to 0.03 Å, which is averaged out in the structure that is given."]}, "run_times": {"this_property": ["r²SCAN+rVV10 single point with electric field gradients (3 atoms, 8,820 k-points, spin-polarised): 2.3 min on 16 vCPUs (Intel Xeon).", "r²SCAN+rVV10 single point with electric field gradients on a coarser k-mesh as a check (3 atoms, 3,300 k-points, spin-polarised): 2.6 min on 4 vCPUs (Intel Xeon).", "Together these used 47 vCPU-minutes."]}}